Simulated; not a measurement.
{"formula": "Ag2ZnSnTe4", "space_group": "I-4", "property": "point defect", "of": {"defect": "Zn on Sn's site"}, "method": {"name": "HSE06 supercell at one k-point, with the atoms held where r²SCAN+rVV10 left them after a search in PBEsol, and corrected for its size", "program": "VASP 6.6.1, with our DFT code for the band gap and the permittivities, and pydefect 0.10.1 for the correction"}, "notes": ["Charges from 0 to −2 were calculated, in a supercell of 48 atoms whose images lie 11.8 Å apart. There, at one mean-value k-point, away from Γ, VASP relaxed eight defect structures with PBEsol, and then, with r²SCAN+rVV10, the best at each charge that the defect held. A relaxation stops, often at its first step in the second functional, once it is predicted to gain under 4 meV more in the first or 8 meV in the second, and that gain is counted. One that runs out of steps may have up to 50 meV left. The size correction (after Kumagai and Oba) uses a static permittivity of 11.2 to 11.9 by axis, from our DFT code's perturbation theory with r²SCAN. That functional gives this crystal a direct gap of only 0.45 eV, so the permittivity is a rough one, from a coarse k-mesh that avoids the points of high symmetry.", "This Zn has no valence electron left to give once the defect's charge is −2, so at 0 the further holes are on the host's atoms. Only the nearest neighbours are listed, so longer bonds may be left out.", "The remaining notes are on the crystal's structure and ground state.", "The ground state's two gaps alone don't show whether spin–orbit coupling has inverted the bands.", "r²SCAN+rVV10 puts Cu's and Ag's filled d levels too high, so such a compound's gap is typically 0.6 to 1.1 eV too narrow, and can close.", "With spin–orbit coupling a gap in r²SCAN+rVV10 is usually too narrow, unless the bands are inverted, so it needn't be nearer the real one than the gap without."], "caution": "Some of these results are doubtful; see the notes after them.", "values": {"host_band_gap_eV": 0.88, "stable_charges": [0, -1, -2], "further_charges_may_be_stable": true, "transition_levels": [{"charges": "0/-1", "above_valence_band_eV": null, "below_conduction_band_eV": null}, {"charges": "-1/-2", "above_valence_band_eV": null, "below_conduction_band_eV": null}]}, "structure": {"cell": {"a": 6.388, "c": 12.38}, "sites": [["Ag", "2a", 0, 0, 0], ["Ag", "2c", 0, 0.5, 0.25], ["Zn", "2b", 0, 0, 0.5], ["Sn", "2d", 0, 0.5, 0.75], ["Te", "8g", 0.241, 0.2419, 0.3806]], "relaxed_in": "r²SCAN+rVV10", "starting_structure": "a calculated one, made by putting other elements into a structure from the Materials Project or the Crystallography Open Database and relaxing it with the learned potential PET-OMat"}, "ground_state": {"method": "r²SCAN+rVV10", "program": "our DFT code", "energy_above_hull_meV_per_atom": 18, "magnetic_order": "none"}, "notes_on_the_results": {"notes": ["VASP then ran HSE06 on three of the defect's structures and on the perfect cell, with the atoms held. Those are the states that were stable in r²SCAN or might become so, and the hybrid hasn't tested any other charge. The valence-band top is the perfect cell's highest level, moved by r²SCAN's step from its k-point to the true top, and the gap of 0.9 eV is HSE06's by our DFT code. These values leave out spin–orbit coupling, which narrows the ground state's gap by 0.18 eV.", "A carrier is widely spread in the hybrid. In so small a cell its exchange with itself and the size correction then make its level too deep, so that isn't settled. In our tests such acceptors came out 0.15 to 0.35 eV deeper than measured.", "As the Fermi level rises through the gap, the defect's charge goes from 0 to −1, then −2. (0/−1) isn't settled, and came out 0.12 eV above the valence-band top and 0.76 eV below the conduction-band bottom. (−1/−2) isn't settled, and came out 0.41 eV above the valence-band top and 0.47 eV below the conduction-band bottom. No positive state was found to be stable in the gap.", "Counting from the valence-band top, the study from r²SCAN+rVV10's energies, in the same gap, has (0/−1) at 0.03 eV; (−1/−2) at 0.29 eV.", "At a charge of −2, it has 4 Te at 2.62 Å, where Sn had 4 Te at 2.78 Å. At a charge of −1, with one unpaired electron and 36% of the atoms' spin on five Te, it has 4 Te at 2.61 to 2.64 Å, where Sn had 4 Te at 2.78 Å. At a charge of 0, it has 4 Te at 2.60 to 2.66 Å, where Sn had 4 Te at 2.78 Å.", "At a charge of 0 and −1 a carrier has a wide orbital, which in so small a cell gains up to 0.09 eV too much by exchange with itself, so it may be bound that much less.", "No run was made at a positive charge, since the search stops where PBEsol shows no level of the defect's own for more holes, so such a state isn't ruled out."], "on_the_method": {"known_error": "This sort of defect wasn't checked systematically, but donors' levels deeper than 0.1 eV were 0.3 eV from measured ones on average, and anion vacancies' 0.5 eV."}}, "run_times": {"this_property": ["Our DFT code, r²SCAN single point, 2 runs (8 atoms): 10 s (36 k-points) and 22 s (144 k-points) on 4 vCPUs.", "Our DFT code, r²SCAN single point with band energies, 2 runs (8 atoms, 5×5×5 k-mesh): 15 s (bands at 3 k-points) and 41 s (bands at 80 k-points) on 4 vCPUs.", "Our DFT code, HSE06 single point with band energies (8 atoms, 75 k-points, bands at 1 k-point): 80 s on 16 vCPUs (AMD EPYC).", "Our DFT code, HSE06 single point (8 atoms, 75 k-points): 65 s on 16 vCPUs (AMD EPYC).", "Our DFT code, r²SCAN single point with band energies (8 atoms, 75 k-points, bands at 4 k-points): 7 s on 4 vCPUs (Intel Xeon 6975P-C).", "Our DFT code, r²SCAN DFPT permittivity and Born charges with their ground state (8 atoms, 32 k-points): 1.8 min on 16 vCPUs (AMD EPYC).", "Our DFT code, r²SCAN DFPT Γ-point phonons with their ground state (8 atoms, 32 k-points): 62 min on 4 vCPUs (Intel Xeon Platinum 8488C).", "pydefect, finite-size charge corrections, 9 runs: 2 to 3 s each on 4 vCPUs (AMD EPYC), summing to 24 s.", "Its runs, timed or not, include those on the perfect crystal, and the semilocal search for the defect's structures."]}}